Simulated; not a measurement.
{"formula": "KAg2AsO4", "space_group": "I-42m", "property": "Raman spectrum", "method": {"name": "harmonic modes at Γ, from force constants, Born charges and Raman tensors by perturbation theory in r²SCAN, with Placzek's formula for a powder's areas at 532 nm and 300 K, off resonance", "program": "The DFT code, with our own scripts for the modes, their symmetries and their areas", "known_error": "In our tests on 40 insulators, half of 110 measured Raman lines were met within 1.4%, and nine in ten within 7%; none of those crystals had an imaginary mode at Γ."}, "notes": ["Strongest means of largest area. Widths aren't calculated, and a narrow line may stand taller.", "A mode whose frequency is imaginary or zero has no Raman strength.", "Only a few kinds of bond are examined in naming a mode's motion, so it may also stretch others.", "A negative frequency is an imaginary one.", "Stability away from Γ wasn't calculated.", "The remaining notes are on the crystal's structure and ground state.", "r²SCAN puts Cu's and Ag's filled d levels too high, so such a compound's gap is typically 0.8 to 1.5 eV too narrow, and can close."], "caution": "Some of these results are doubtful; see the notes after them.", "structure": {"cell": {"a": 5.936, "c": 6.942}, "sites": [["K", "2a", 0, 0, 0], ["Ag", "4d", 0, 0.5, 0.25], ["As", "2b", 0, 0, 0.5], ["O", "8i", 0.1668, 0.1668, 0.6394]], "relaxed_in": "r²SCAN", "starting_structure": "a measured one from the Crystallography Open Database"}, "values": {"lines_allowed_by_symmetry": 14, "strongest_line_cm-1": null, "strongest_line_percent_of_area": null, "strongest_line_efficiency_1e-9_per_cm_per_sr": null, "total_efficiency_1e-9_per_cm_per_sr": null, "lines": [{"frequency_cm-1": -36, "symmetry": "B1", "area_percent_of_strongest": null, "kinetic_energy_and_motion": "Ag 100%"}, {"frequency_cm-1": 52, "symmetry": "B2", "area_percent_of_strongest": null, "kinetic_energy_and_motion": "Ag 45%, O 26%, As 20%"}, {"frequency_cm-1": 93, "symmetry": "E", "area_percent_of_strongest": null, "kinetic_energy_and_motion": "O 47%, Ag 37%"}, {"frequency_cm-1": 112, "symmetry": "E", "area_percent_of_strongest": null, "kinetic_energy_and_motion": "Ag 66%, K 28%"}, {"frequency_cm-1": 119, "symmetry": "E", "area_percent_of_strongest": null, "kinetic_energy_and_motion": "K 60%, Ag 22%"}, {"frequency_cm-1": 166, "symmetry": "B2", "area_percent_of_strongest": null, "kinetic_energy_and_motion": "K 81%"}, {"frequency_cm-1": 211, "symmetry": "E", "area_percent_of_strongest": null, "kinetic_energy_and_motion": "O 56%, As 25%, Ag 19%; stretches Ag–O"}, {"frequency_cm-1": 286, "symmetry": "A1", "area_percent_of_strongest": null, "kinetic_energy_and_motion": "O 100%; bends AsO₄ groups"}, {"frequency_cm-1": 348, "symmetry": "B2", "area_percent_of_strongest": null, "kinetic_energy_and_motion": "O 67%, As 33%; bends AsO₄ groups"}, {"frequency_cm-1": 374, "symmetry": "B1", "area_percent_of_strongest": null, "kinetic_energy_and_motion": "O 100%; bends AsO₄ groups"}, {"frequency_cm-1": 410, "symmetry": "E", "area_percent_of_strongest": null, "kinetic_energy_and_motion": "O 82%, As 16%; bends AsO₄ groups"}, {"frequency_cm-1": 742, "symmetry": "B2", "area_percent_of_strongest": null, "kinetic_energy_and_motion": "O 79%, As 21%; stretches As–O antisymmetrically"}, {"frequency_cm-1": 768, "symmetry": "E", "area_percent_of_strongest": null, "kinetic_energy_and_motion": "O 80%, As 20%; stretches As–O antisymmetrically"}, {"frequency_cm-1": 772, "symmetry": "A1", "area_percent_of_strongest": null, "kinetic_energy_and_motion": "O 100%; stretches As–O symmetrically"}], "optical_modes_by_where_symmetry_allows_them": {"Raman": "2A1 + 2B1", "Raman and infrared": "4B2 + 6E", "neither Raman nor infrared": "A2"}, "mean_electronic_permittivity": 3.76}, "ground_state": {"method": "r²SCAN", "program": "dft", "energy_above_hull_meV_per_atom": 0, "magnetic_order": "none"}, "notes_on_the_results": {"notes": ["By the unsettled areas, the line of largest area above 50 cm⁻¹, at 772 cm⁻¹ and of symmetry A1, has an efficiency of 753 × 10⁻⁹ per cm and steradian, and 79% of the area of all the transverse lines above 50 cm⁻¹. Together, they have 952 × 10⁻⁹ per cm and steradian.", "No strongest line or area counts as a value, since the structure is unstable as calculated.", "In the vibration at 772 cm⁻¹, with the largest move of an atom taken as 0.1 Å, the first-order changes of length include +0.10 Å for As–O (1.70 Å long), −0.04 Å for Ag–O (2.34 Å long) and −0.06 to −0.01 Å for K–O (2.87 to 2.96 Å long, and changing most at 2.96).", "With a least direct gap of only 1.54 eV in r²SCAN, the Raman strengths are rough, and in our test a gap of 1.2 eV gave ZnO the wrong strongest line. They grow fast as a gap narrows, so any error in the gap shows in them, and a laser of 2.33 eV that is near the real gap, or above it, gives other strengths, by resonance.", "An imaginary frequency means that in r²SCAN the crystal would distort along that vibration. Moving the atoms along the vibration at 36i cm⁻¹ would lower the space group to I222.", "Polar modes are given at their transverse frequencies, with only the Raman area that is scattered within about 15 cm⁻¹ of those. Their longitudinal and oblique waves scatter at other frequencies, up to 811 cm⁻¹, and are left out of the lines, the total and the shares."]}, "run_times": {"this_property": ["r²SCAN DFPT Γ-point phonons, permittivity and Born charges with their ground state (8 atoms, 5×5×5 k-mesh, further k-points of its own for the field's response): 24 s on 16 vCPUs (AMD EPYC).", "r²SCAN DFPT Raman tensors and χ⁽²⁾ with their ground state (8 atoms, 5×5×5 k-mesh, 6×6×6 k-mesh for the density and further k-points of its own for the field's response): 73 s on 16 vCPUs (AMD EPYC).", "Together these used 26 vCPU-minutes."]}}